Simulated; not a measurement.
{"formula": "BaZn2As2", "space_group": "P-3m1", "property": "electric field gradients and quadrupole couplings", "method": {"name": "r²SCAN", "program": "dft", "known_error": "In our tests on 74 crystals, 83 quadrupole couplings of various elements lay typically 10% from the measured ones, and within 25% four times in five, though small ones can be far off."}, "notes": ["The gradients are for atoms at rest. Vzz is the tensor's principal value of largest size. A coupling is the size of eQVzz/h, for the isotope's tabulated quadrupole moment Q (Stone, IAEA, INDC(NDS)-0833, 2021)."], "values": {"sites": {"Ba": {"Vzz_1e21_V_per_m2": -5.76, "asymmetry": 0.0, "isotope": "137Ba", "quadrupole_coupling_size_MHz": 32.9, "highest_NQR_line_MHz": 16.4}, "Zn": {"Vzz_1e21_V_per_m2": 0.41, "asymmetry": 0.0, "isotope": "67Zn", "quadrupole_coupling_size_MHz": 1.22, "highest_NQR_line_MHz": 0.367}, "As": {"Vzz_1e21_V_per_m2": -3.68, "asymmetry": 0.0, "Vzz_axis": "along c (towards a neighbouring Zn)", "isotope": "75As", "quadrupole_coupling_size_MHz": 27.7, "highest_NQR_line_MHz": 13.8}}}, "structure": {"cell": {"a": 4.279, "c": 7.594}, "sites": [["Ba", "1a", 0, 0, 0], ["Zn", "2d", "1/3", "2/3", 0.3753], ["As", "2d", "1/3", "2/3", 0.7156]], "relaxed_in": "r²SCAN", "starting_structure": "a calculated one from the Open Quantum Materials Database"}, "ground_state": {"method": "r²SCAN", "program": "dft", "energy_above_hull_meV_per_atom": 39, "magnetic_order": "none"}, "notes_on_the_results": {"notes": ["By Löwdin's projections, As's p orbital along the axis of Vzz holds 1.51 electrons, and the two across it 1.47 each on average. These counts move charge from anions to cations, so they compare only between sites with like neighbours, and to about 0.03 electron. In our tests an imbalance of under 0.2 electron followed the gradient poorly.", "The remaining notes are on the crystal's structure and ground state.", "The crystal lies 39 meV per atom above another structure of this formula, a measured one (COD 7221354) in space group Pnma.", "At its size, the gap in r²SCAN is typically 20 to 40% too narrow, by our tests, and can be under half the real one."]}, "run_times": {"this_property": ["r²SCAN single point with electric field gradients (5 atoms, 375 k-points): 7 s on 4 vCPUs (Intel Xeon).", "r²SCAN single point (5 atoms, 375 k-points): 6 s on 4 vCPUs (Intel Xeon).", "Together these used 52 vCPU-seconds."]}}